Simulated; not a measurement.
{"formula": "Sc3Pd2Ga", "space_group": "P4/mmm", "property": "optical response and colour of a metal", "method": {"name": "r²SCAN", "program": "dft", "known_error": "In our tests on 21 metals, its reflectance near 633 nm missed the measured one by 4 percentage points in the median, but by 19 to 28 in copper, TiN and AuAl₂, and in an earlier test by 38 in VN."}, "notes": ["The spectrum is that of independent particles, without local fields or spin–orbit coupling. The free electrons' damping isn't calculated, but taken as 0.1 eV. The transitions between bands are smeared by 0.1 eV, and their lifetimes, which would smooth peaks and dips, are left out.", "A reflectance is a flat surface's at normal incidence, and the colour is that of its mirror reflection in daylight. They and ε are means over polarisations. The film is free-standing and has that mean ε, and the sunlight is AM1.5G. The sphere is far smaller than the wavelength, and a value for a range is a mean over photon energy. The dip is the lowest clear local minimum from 390 to 750 nm, and its place is only rough.", "The lowest plasmon is taken as the first energy at which ε₁ rises through zero with an ε₂ under 2, or under 5 if that zero is sharp. The strongest peak of energy loss can lie far higher. Over 8 eV ε₁ often grazes zero, so the plasmon can be many eV wide, and another zero could have counted. Its energy hasn't been tested against measurement."], "values": {"unscreened_plasma_energy_of_free_electrons_eV": 4.89, "least_unscreened_plasma_energy_over_polarisations_eV": 3.94, "polarisation_of_plasmon_and_onset": "across c", "lowest_plasmon_eV": 12.36, "interband_onset_eV": null, "reflectance_percent": {"450 nm": 35, "550 nm": 46, "633 nm": 51, "650 nm": 53}, "permittivity_at_633_nm": {"ε1": -3.2, "ε2": 12}, "dip_in_reflectance": {"wavelength_nm": 420, "reflectance_percent": 31}, "interband_ε2": {"0.5 eV": 44, "0.75 eV": 44, "1 eV": 26, "1.25 eV": 17, "1.5 eV": 17, "2 eV": 11, "3 eV": 7.3, "5 eV": 13}, "plasmonic_quality_−ε1/ε2_at_633_nm": 0.27, "colour_CIELAB": {"L*": 74, "a*": 0, "b*": 12, "C*": 12}, "sunlight_absorbed_by_an_opaque_piece_percent": 43, "daylight_through_a_10_nm_film_percent": 39, "width_of_hyperbolic_range_eV": 0.0, "absorption_of_a_small_sphere_in_water_um2_per_um3": {"400 to 700 nm": 24, "700 to 1350 nm": 7.2}, "mean_interband_ε2_from_800_to_2500_nm": 29}, "structure": {"cell": {"a": 3.298, "c": 10.03}, "sites": [["Sc", "1a", 0, 0, 0], ["Sc", "2g", 0, 0, 0.3275], ["Pd", "2h", 0.5, 0.5, 0.1683], ["Ga", "1d", 0.5, 0.5, 0.5]], "relaxed_in": "r²SCAN", "starting_structure": "a calculated one from the Alexandria database"}, "ground_state": {"method": "r²SCAN", "program": "dft", "energy_above_hull_meV_per_atom": 4, "magnetic_order": "none"}, "notes_on_the_results": {"notes": ["The free electrons' plasma energy is 4.89 eV (5.3 across c and 3.9 along c). The plasmon is given for light polarised across c, where the crystal conducts best. That polarisation's ε₁ first rises through zero at 2.71 eV, but with an ε₂ of 7.3 that is too damped to count as a plasmon. The lowest zero that is sharp, or has little loss, is the plasmon at 12.36 eV.", "Up to 8 eV, the mean ε₂ of the transitions between bands has a local peak of 15 at 4.6 eV. For light polarised across c, the ε₂ of the transitions between bands is already over 1 at 0.3 eV, the lowest energy that is looked at, so no onset is given. A clear window, in which it stays under 1 just above the plasmon, is looked for only where the plasmon lies under 5 eV.", "Between 0.5 and 5 eV, a small sphere of it in water absorbs with its most prominent peak at 2.72 eV, where its cross-section for each volume is 30 μm² per μm³ and ε is 0.10 + 7.3i for the polarisation that absorbs most. By 5 eV that cross-section has risen further, to 41. The sphere's plasmon needs ε₁ near −3.5 and a small ε₂.", "From 2.19 eV to 2.70 eV, ε₁ is negative for one polarisation and positive for another, and that is the widest of several such stretches. But to count as hyperbolic it has to be larger in size than ε₂ in both, and no such range is 0.05 eV wide. Within that stretch it comes nearest at 2.40 eV, where ε is −1.9 + 9.6i across c and 1.4 + 9.6i along c."]}, "run_times": {"this_property": ["r²SCAN single point with independent-particle optics (6 atoms, 588 k-points, 147-point k-mesh for the optics, 102 bands, k·p interpolation between the k-points): 43 s on 4 vCPUs (AMD EPYC)."]}}